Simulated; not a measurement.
{"formula": "ScCoBN", "space_group": "P4/nmm", "property": "orbital make-up of the electronic states", "method": {"name": "r²SCAN, with Löwdin's projections of the states", "program": "our DFT code", "known_error": "In our tests on 61 crystals, our DFT code and VASP agreed within 0.05 eV on a centre and 1 point on a share nine times in ten, but another choice of orbitals often changes a share by 10 to 60% of itself, and typically moves a centre by 0.1 eV, or by 0.3 for an early metal's d and 0.7 for a metal's p."}, "notes": ["Our DFT code projects the states on free atoms' orbitals, made orthogonal by Löwdin's method, and our own script averages over energy, so counts and shares are approximate.", "A shell's centre is the mean energy of the middle 80% of its filled states, over all its element's atoms, and its marks are the means around their 10% and 90% points. Its count includes its share of the bonds, so a formally empty shell has one too.", "What a shell has below the lowest energy that is counted, as in the 2s bands of N, O and F, is left out, so its count can be short.", "Energies are from the Fermi level, and states are counted down to −12 eV. A shell may have gaps between its marks, so its centre is a mean and needn't be a level. Weight in a distant band can pull a mark far out, and the centre too.", "Densities of states are of both spins, and are converged to about 5%, except beside narrow peaks and in dips. Those at the Fermi level are averaged over about 0.1 eV, so beside a steep edge they take in its tail.", "The rest of the states lies in shells that aren't named, such as most elements' outer s, or in no orbital, as between the atoms. Most metals' empty p shells aren't projected on, so their neighbours' counts and shares take in part of that weight.", "The d shell of Sc is wide enough to take in part of the neighbours' states, so its weight in the filled states and at the Fermi level can be too high."], "caution": "The crystal's structure or ground state is in some doubt; see the notes after the results.", "values": {"filled_shells": {"Sc 3d": {"electrons_per_atom": 1.5, "centre_eV": -3.94, "lower_mark_eV": -7.4, "upper_mark_eV": -1.1}, "Co 3d": {"electrons_per_atom": 7.9, "centre_eV": -2.14, "lower_mark_eV": -4.8, "upper_mark_eV": -0.5}, "B 2p": {"electrons_per_atom": 2.4, "centre_eV": -4.68, "lower_mark_eV": -7.2, "upper_mark_eV": -1.4}, "N 2p": {"electrons_per_atom": 4.2, "centre_eV": -5.02, "lower_mark_eV": -7.6, "upper_mark_eV": -2.1}}, "states_at_the_fermi_level_per_eV_per_atom": 0.25, "mean_states_per_eV_per_atom_in_ranges_from_the_fermi_level": {"−1.5 to 0 eV": 0.57, "−0.3 to 0 eV": 0.32, "0 to 0.3 eV": 0.22, "0 to 1.5 eV": 0.37}, "shares_at_the_fermi_level_percent": {"Co 3d": 66, "Sc 3d": 23, "B 2p": 5, "N 2p": 3, "the rest": 3}, "states_at_the_fermi_level_per_eV_per_atom_of_its_element": {"Sc 3d": 0.23, "Co 3d": 0.67, "B 2p": 0.051, "N 2p": 0.03}}, "structure": {"origin_choice": 2, "cell": {"a": 3.305, "c": 7.265}, "sites": [["Sc", "2c", 0.25, 0.25, 0.3419], ["Co", "2a", 0.75, 0.25, 0], ["B", "2c", 0.25, 0.25, 0.8409], ["N", "2c", 0.25, 0.25, 0.6366]], "relaxed_in": "r²SCAN", "starting_structure": "a calculated one from the Alexandria database"}, "ground_state": {"method": "r²SCAN", "program": "our DFT code", "energy_above_hull_meV_per_atom": 75, "magnetic_order": "ferromagnetic", "kind_of_order_is_decided_in_this_method": false}, "notes_on_the_results": {"notes": ["Within 1.5 eV of the Fermi level the density of states, per eV and atom and averaged over about 0.1 eV, is highest (0.70) at −0.85 eV. Within 1.5 eV of the Fermi level it is lowest (0.21) at +0.15 eV.", "The remaining notes are on the crystal's structure and ground state.", "The magnetic order is undecided, since the lowest states are too close to rank with confidence. DFT often gives a metal weak moments that the real one lacks, so this one's may not be real."]}, "run_times": {"this_property": ["Our DFT code, r²SCAN single point with density of states (8 atoms, 605 k-points, 3,600-point k-mesh for the density of states, spin-polarised): 23 s on 16 vCPUs (AMD EPYC)."]}}